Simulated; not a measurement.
{"formula": "TlF3", "space_group": "Pnma", "property": "refractive index and optical absorption", "method": {"name": "r²SCAN by independent particles, moved to HSE06's gap, without excitons, local fields, phonons or spin–orbit coupling", "program": "our DFT code", "known_error": "In our tests on 54 crystals with direct gaps over 1.2 eV, it missed the refractive index measured below the gap by 3% on average, while Abbe numbers were about a quarter too high, and absorption near the edge was often only half the measured."}, "notes": ["If p, d or f levels of Tl form a band edge, spin–orbit coupling mixes them, which can shrink the spread between polarisations.", "The onsets share the error of HSE06's gap. In our tests on 150 semiconductors to which it gave 1 to 4 eV, HSE06 missed the measured gap by 0.3 eV on average, and was up to about 1 eV too narrow in ionic ones.", "The remaining notes are on the crystal's structure and ground state.", "The gap of a halide in r²SCAN is typically 25 to 35% too narrow, by our tests."], "caution": "The crystal's structure or ground state is in some doubt; see the notes after the results.", "structure": {"cell": {"a": 5.908, "b": 7.023, "c": 4.828}, "sites": [["Tl", "4c", 0.1296, 0.25, 0.04], ["F", "4c", 0.464, 0.25, 0.8682], ["F", "8d", 0.1627, 0.5675, 0.8405]], "relaxed_in": "r²SCAN", "starting_structure": "a measured one from the Crystallography Open Database"}, "values": {"refractive_index_at_long_wavelengths": 1.78, "electronic_permittivity": 3.16, "refractive_index_at_589_nm": 1.82, "refractive_index_at_589_nm_by_polarisation": {"along a": 1.87, "along b": 1.8, "along c": 1.79}, "birefringence_at_long_wavelengths": 0.074, "birefringence_at_589_nm": 0.073, "abbe_number": 22, "onset_of_direct_absorption_at_1_per_μm_eV": 3.39, "onset_above_band_gap_eV": 0.08, "onset_of_direct_absorption_at_10_per_μm_eV": 4.29, "direct_absorption_at_589_nm_per_μm": 0, "efficiency_of_an_ideal_solar_cell_0.5_μm_thick_by_direct_absorption_percent": 1.7}, "ground_state": {"method": "r²SCAN", "program": "our DFT code", "energy_above_hull_meV_per_atom": 0, "magnetic_order": "none"}, "notes_on_the_results": {"notes": ["Every transition is moved up by 1.31 eV, which makes the least direct gap 3.34 eV, as in HSE06. The band gap in HSE06 is 3.31 eV, and without phonons nothing is absorbed between the two.", "The transition across r²SCAN's least direct gap, at Γ, is allowed: its Kane energy 2|p|²/m is 1.11 eV, as a mean over polarisations (0.00 along a, 3.3 along b and 0.00 along c). That is summed over the 2 transitions within about 0.03 eV of the lowest.", "Some polarisation reaches 1 per μm at 3.34 eV, and at 3.98 eV all of them do, a spread of 0.64 eV. By axis, it is first reached at 3.98 eV along a, 3.34 eV along b and 3.50 eV along c.", "Up to 10 eV, the mean ε₂, smoothed, has peaks of 2.5 at 7.2 eV and 2.6 at 9.3 eV.", "The remaining notes are on the crystal's structure and ground state.", "Only estimates put some other structures of this formula higher, so one may still be lower. They rest partly on a stored DFT result in VASP's r²SCAN, shifted by a fit to the scale of our DFT code's r²SCAN, and partly on a structure that a learned potential relaxed, and DFT didn't."]}, "run_times": {"this_property": ["Our DFT code, HSE06 single point with band energies (16 atoms, 54 k-points, bands at 7 k-points): 19 s on 16 vCPUs (AMD EPYC).", "Our DFT code, r²SCAN single point with independent-particle optics, 2 runs (16 atoms, 80 k-points): 10 s (1 k-point for the optics, 23 empty bands) and 3.6 min (45 empty bands) on 4 vCPUs (AMD EPYC).", "Together these used 20 vCPU-minutes."]}}